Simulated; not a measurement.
{"formula": "Zn2Si2SbAs3", "space_group": "C2", "property": "electronic permittivity and Born charges", "method": {"name": "HSE06 perturbation theory, with the ions held, on the structure from r²SCAN", "program": "dft", "known_error": "In our tests of HSE06 on 19 crystals without moments, the electronic permittivity was typically 2% from the measured one, and at worst 35% too low."}, "notes": ["Those differ slightly, which adds to the error of any difference between the runs, and can by itself fail a check.", "The indices and the reflectance, at normal incidence, hold well below the gap and above the vibrations, and the polarisability is by Clausius and Mossotti's relation. A single permittivity is a mean over directions, and the single index and the reflectance follow from the mean electronic permittivity. The principal indices are listed lowest first, and the birefringence is their spread.", "Tensors have x along a and y in the plane of a and b, and a Born tensor is that of the atom at its site's listed position, with a row for each direction of the field. An element's sites are numbered in the structure's order.", "The structure's stability wasn't tested in HSE06.", "The values leave out spin–orbit coupling."], "caution": "Some of these results are doubtful; see the notes after them.", "structure": {"cell": {"a": 12.498, "b": 5.71, "c": 5.738, "beta": 116.67}, "sites": [["Zn", "4c", 0.1306, 0, 0.8673], ["Si", "4c", 0.1291, 0.5255, 0.3906], ["Sb", "2a", 0, 0.2702, 0], ["As", "2b", 0, 0.755, 0.5], ["As", "4c", 0.2499, 0.2658, 0.7359]], "relaxed_in": "r²SCAN", "starting_structure": "a calculated one, made by putting other elements into a structure from the Materials Project or the Crystallography Open Database and relaxing it with the learned potential PET-OMat"}, "values": {"electronic_permittivity": 11.1, "refractive_index": 3.34, "principal_refractive_indices": [3.295, 3.328, 3.382], "birefringence": 0.087, "reflectance_below_the_gap": 0.29, "electronic_polarisability_Å3_per_formula_unit": 33.7, "electronic_permittivity_tensor": [[11.4, 0, 0], [0, 11.1, 0], [0, 0, 10.9]], "born_charges_e": [{"site": "Zn", "mean": 1.77, "tensor": [[1.61, 0.07, -0.12], [0.02, 1.87, 0.06], [-0.1, -0.14, 1.83]]}, {"site": "Si", "mean": 1.6, "tensor": [[1.73, -0.09, 0.05], [0.1, 1.56, -0.28], [-0.03, 0.01, 1.5]]}, {"site": "Sb", "mean": -1.19, "tensor": [[-1.45, 0, 0.25], [0, -1.16, 0], [0.14, 0, -0.98]]}, {"site": "As1", "mean": -1.91, "tensor": [[-2.05, 0, -0.16], [0, -1.76, 0], [-0.1, 0, -1.91]]}, {"site": "As2", "mean": -1.82, "tensor": [[-1.59, -0.16, 0.02], [-0.04, -1.97, 0.01], [0.11, -0.1, -1.89]]}]}, "ground_state": {"method": "r²SCAN", "program": "dft", "energy_above_hull_meV_per_atom": 32, "magnetic_order": "none"}, "notes_on_the_results": {"notes": ["Where the gap without exact exchange is narrow or closed, as it is here, HSE06's electronic permittivity can be far off.", "The remaining notes are on the crystal's structure and ground state.", "Without spin–orbit coupling, a narrow gap in r²SCAN of a compound of Sb, Te, Hg or Tl can be too wide as well as too narrow."]}, "run_times": {"this_property": ["HSE06 single point (8 atoms, 48 k-points): 24 s on 16 vCPUs (AMD EPYC).", "HSE06 DFPT permittivity and Born charges with their ground state (8 atoms, 48 k-points): 17 min on 16 vCPUs (AMD EPYC).", "HSE06 DFPT permittivity and Born charges with their ground state (8 atoms, 6×6×6 k-mesh, 6×6×6 k-mesh for the field's response in a reduced basis, 10×10×10 k-mesh for the sum of the electric susceptibility, 3×3×3 k-mesh for the exact exchange in that response): 33 min on 32 vCPUs (AMD EPYC).", "r²SCAN DFPT permittivity and Born charges with their ground state (8 atoms, 48 k-points): 61 s on 16 vCPUs (AMD EPYC).", "r²SCAN DFPT permittivity and Born charges with their ground state (8 atoms, 128 k-points, 432-point k-mesh for the density and further k-points of its own for the field's response): 20 min on 4 vCPUs (Intel Xeon Platinum 8488C).", "Together these used 24 vCPU-hours."]}}